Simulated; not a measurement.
{"formula": "ScMg2In3", "space_group": "P-1", "property": "relaxed structure and formation energy", "method": {"name": "r²SCAN", "program": "dft", "known_error": "On alloys and other crystals with few anions or none in our tests, it missed measured formation enthalpies by 0.05 eV per atom and volumes by 1.5% on average. Its competing phases and elements may have used any of our builds. Put on one zero, their energies agreed within 0.13 meV per atom in nine of ten, but about one magnetic run in fifty ended in another state."}, "notes": ["A learned potential took the relaxation's first steps, and DFT finished it. No distortion of lower symmetry was looked for, except any that an order of spins or orbitals brings, so the crystal may be unstable against one.", "The hull is built from a list of measured and predicted phases of these elements, in the same method. Most of those were relaxed by a learned potential and then loosely by DFT, which in a few left the potential's cell as it was.", "In our tests the cohesive energies of 22 transition metals missed by 0.4 eV per atom on average, and a compound carries its elements' errors in proportion.", "The states at the Fermi level are averaged over about 0.1 eV.", "A label such as Mg1 counts that element's sites, in the structure's order.", "The formation energy is relative to hcp Sc (ferromagnetic in r²SCAN, unlike the real metal; the moments lower that metal by about 40 meV per Sc atom), hcp Mg and tetragonal In.", "Our list of phases has no other structure of this formula, so none was compared."], "values": {"formation_energy_eV_per_atom": -0.25, "energy_above_hull_meV_per_atom": 87, "cohesive_energy_eV_per_atom": 2.69, "band_gap_eV": 0.0, "states_at_fermi_level_per_eV_per_atom": 0.48, "unenhanced_sommerfeld_coefficient_mJ_per_K2_per_mol_of_atoms": 1.13, "density_g_per_cm3": 5.32, "volume_Å3_per_atom": 22.77, "magnetic_order": "none", "dimensions_of_bonding": 3, "is_polar": false, "nearest_neighbours_Å": {"In–In": 3.03, "Mg–In": 3.07, "Sc–In": 3.07}, "neighbours": {"Sc": "8 In at 3.07 to 3.27 Å, 3 Mg (1 at 3.29, 1 at 3.32 and 1 at 3.36 Å) and 1 Sc at 3.69 Å", "Mg1": "6 In at 3.07 to 3.17 Å, 4 Mg at 3.12 to 3.32 Å and 2 Sc at 3.29 and 3.36 Å [anticuboctahedron]", "Mg2": "7 In at 3.07 to 3.26 Å, 4 Mg at 3.12 to 3.27 Å and 1 Sc at 3.32 Å [anticuboctahedron]", "In1": "2 Sc at 3.07 and 3.12 Å, 5 Mg at 3.07 to 3.18 Å and 5 In at 3.08 to 3.42 Å [anticuboctahedron]", "In2": "5 Mg at 3.07 to 3.26 Å, 5 In at 3.08 to 3.30 Å and 2 Sc at 3.10 and 3.17 Å [anticuboctahedron]", "In3": "5 In at 3.03 to 3.42 Å, 4 Sc (1 at 3.07, 2 at 3.09 and 1 at 3.27 Å) and 3 Mg (1 at 3.12, 1 at 3.13 and 1 at 3.19 Å) [anticuboctahedron]"}, "lowest_mixture_of_other_formulas": [{"formula": "ScMgIn2", "space_group": "P4/mmm", "share_of_atoms": 0.667, "formation_energy_eV_per_atom": -0.439, "structure_is_from": "Alexandria"}, {"formula": "MgIn", "space_group": "P4/mmm", "share_of_atoms": 0.333, "formation_energy_eV_per_atom": -0.136, "structure_is_from": "the Materials Project"}], "energy_above_that_mixture_meV_per_atom": 87}, "structure": {"cell": {"a": 6.002, "b": 6.291, "c": 7.745, "alpha": 91.44, "beta": 104.75, "gamma": 104.03}, "sites": [["Sc", "2i", 0.2302, 0.3001, 0.0223], ["Mg", "2i", 0.3754, 0.3507, 0.641], ["Mg", "2i", 0.3886, 0.8496, 0.6415], ["In", "2i", 0.0703, 0.0115, 0.312], ["In", "2i", 0.0713, 0.5229, 0.3149], ["In", "2i", 0.3095, 0.8044, 0.0237]], "relaxed_in": "r²SCAN", "before_relaxation": {"source": "a calculated one from the Alexandria database", "space_group": "P-1", "cell": {"a": 6.022, "b": 6.36, "c": 7.788, "alpha": 91.3, "beta": 104.95, "gamma": 104.11}, "sites": [["Sc", "2i", 0.2315, 0.3012, 0.0236], ["Mg", "2i", 0.3751, 0.3503, 0.6439], ["Mg", "2i", 0.3906, 0.8486, 0.6404], ["In", "2i", 0.0676, 0.0115, 0.311], ["In", "2i", 0.0727, 0.5227, 0.3153], ["In", "2i", 0.3084, 0.804, 0.0227]]}}, "notes_on_the_results": {"notes": ["No lower state came from starting with parallel or opposed spins."]}, "run_times": {"relaxation_and_ground_state": ["The learned potential PET-MAD, first guess at the structure, which DFT may not use (12 atoms): 7 s on 4 vCPUs (AMD EPYC).", "r²SCAN single point (12 atoms, 40 k-points, spin-polarised): 37 s on 4 vCPUs (Intel Xeon).", "r²SCAN single point, 10 runs: from 6 s (12 atoms, 120 k-points, light settings) to 27 s (24 atoms, 72 k-points, spin-polarised, light settings) on 16 vCPUs, summing to 3.0 min.", "r²SCAN relaxation, 2 runs (12 atoms): 21 s (144 k-points, 5 steps) and 42 s (336 k-points, 4 steps) on 16 vCPUs (Intel Xeon).", "r²SCAN single point with band energies (12 atoms, 196 k-points, bands at 480 k-points): 95 s on 16 vCPUs (Intel Xeon).", "Together these used 93 vCPU-minutes."]}}